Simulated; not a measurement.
{"formula": "Ti3TaGa2N2", "space_group": "P3m1", "property": "Bader charges", "method": {"name": "r²SCAN, with Bader's analysis of the density", "program": "our DFT code", "known_error": "In our tests on over 100 crystals, our DFT code's and VASP's mean charges of an element differed by 0.01 e in the median, and by about 0.3 e at most, in perchlorates, where our DFT code's match a calculation with all the electrons."}, "notes": ["Sites are numbered by element in the order of the structure's list, and are given only where an element's atoms differ by 0.05 e or more.", "A Bader charge is not an oxidation state: in a salt it's usually smaller, and in an alloy it also counts how the atoms share the space.", "Our own script averages the atoms' charges, and gives any maximum of the density on a bond between two like atoms of a non-metal or metalloid to those atoms.", "Electrons between the atoms, as in an electride, count as an atom's unless the density has a maximum there.", "The values leave out spin–orbit coupling."], "values": {"mean_charges_e": {"Ti": 1.45, "Ta": 1.15, "Ga": -0.88, "N": -1.88}, "charges_of_unlike_sites_e": {"Ga1": -0.75, "Ga2": -1.0, "N1": -1.91, "N2": -1.85}, "mean_basin_volumes_Å3": {"Ti": 9.7, "Ta": 14.2, "Ga": 19.8, "N": 10.9}}, "structure": {"cell": {"a": 3.001, "c": 13.434}, "sites": [["Ti", "1a", 0, 0, 0], ["Ti", "1a", 0, 0, 0.3214], ["Ti", "1b", "1/3", "2/3", 0.4934], ["Ta", "1b", "1/3", "2/3", 0.8182], ["Ga", "1a", 0, 0, 0.6533], ["Ga", "1b", "1/3", "2/3", 0.1604], ["N", "1c", "2/3", "1/3", 0.407], ["N", "1c", "2/3", "1/3", 0.9164]], "relaxed_in": "r²SCAN", "starting_structure": "a calculated one, made by putting other elements into a structure from the Materials Project or the Crystallography Open Database and relaxing it with the learned potential PET-OMat"}, "ground_state": {"method": "r²SCAN", "program": "our DFT code", "energy_above_hull_meV_per_atom": 59, "magnetic_order": "none"}, "run_times": {"this_property": ["Our DFT code, r²SCAN single point with Bader charges (8 atoms, 972 k-points): 36 s on 4 vCPUs (AMD EPYC)."]}}